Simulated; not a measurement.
{"formula": "Bi2Si3O9", "space_group": "P6_3/m", "property": "point defect", "of": {"defect": "interstitial Bi"}, "method": {"name": "HSE06 supercell at one k-point, with the atoms held where r²SCAN left them after a search in PBEsol, and corrected for its size", "program": "VASP 6.6.1, with our DFT code for the band gap and the permittivities, and pydefect 0.10.1 for the correction", "known_error": "This sort of defect wasn't checked systematically, but donors' levels deeper than 0.1 eV were 0.3 eV from measured ones on average, and anion vacancies' 0.5 eV."}, "notes": ["Charges from +3 to −3 were calculated, in a supercell of 84 atoms whose images lie 9.5 Å apart. There, at one mean-value k-point, away from Γ, VASP relaxed 24 defect structures with PBEsol, and then, with r²SCAN, the best at each charge that the defect held. A relaxation stops, often at its first step in the second functional, once it is predicted to gain under 4 meV more in the first or 8 meV in the second, and that gain is counted. One that runs out of steps may have up to 50 meV left. The size correction (after Kumagai and Oba) uses a static permittivity of 7.3 to 11.1 by axis.", "The search stops at a charge of +3, though the defect has more electrons to lose. So a level may be missing where the Fermi level is low.", "Each charge's spin was chosen at a k-point that splits degenerate levels, and in PBEsol unless another came close there, so a higher one may be the true one. Only its likeliest places were calculated, so a lower one may have been missed. Only the nearest neighbours are listed, so longer bonds may be left out.", "The remaining notes are on the crystal's structure and ground state.", "With spin–orbit coupling a gap in r²SCAN is usually too narrow, so it needn't be nearer the real one than the gap without."], "caution": "Some of these results are doubtful; see the notes after them.", "values": {"host_band_gap_eV": 5.09, "stable_charges": [3, 2, 1, -1, -2], "further_charges_may_be_stable": true, "transition_levels": [{"charges": "+3/+2", "above_valence_band_eV": 2.58, "below_conduction_band_eV": 2.51}, {"charges": "+2/+1", "above_valence_band_eV": 3.11, "below_conduction_band_eV": 1.98}, {"charges": "+1/-1", "above_valence_band_eV": 3.69, "below_conduction_band_eV": 1.4}, {"charges": "-1/-2", "above_valence_band_eV": 4.72, "below_conduction_band_eV": 0.37}]}, "structure": {"cell": {"a": 6.844, "c": 9.51}, "sites": [["Bi", "4f", "1/3", "2/3", 0.0252], ["Si", "6h", 0.2793, 0.0653, 0.25], ["O", "6h", 0.0565, 0.8102, 0.25], ["O", "12i", 0.0787, 0.6632, 0.6086]], "relaxed_in": "r²SCAN", "starting_structure": "a calculated one from the Materials Project"}, "ground_state": {"method": "r²SCAN", "program": "our DFT code", "energy_above_hull_meV_per_atom": 3, "magnetic_order": "none"}, "notes_on_the_results": {"notes": ["VASP then ran HSE06 on six of the defect's structures and on the perfect cell, with the atoms held. Those are the states that were stable in r²SCAN or might become so, and the hybrid hasn't tested any other charge. The valence-band top is the perfect cell's highest level, moved by r²SCAN's step from its k-point to the true top, and the gap of 5.1 eV is HSE06's by our DFT code. These values leave out spin–orbit coupling, which narrows the ground state's gap by 0.31 eV.", "As the Fermi level rises through the gap, the defect's charge goes from +3 to +2, then +1, then −1, then −2. (+3/+2) lies 2.58 eV above the valence-band top and 2.51 eV below the conduction-band bottom. (+2/+1) lies 3.11 eV above the valence-band top and 1.98 eV below the conduction-band bottom. (+1/−1) lies 3.69 eV above the valence-band top and 1.40 eV below the conduction-band bottom. It takes more than one electron at once (negative U), and there the charge 0 lies 0.67 eV higher. (−1/−2) lies 4.72 eV above the valence-band top and 0.37 eV below the conduction-band bottom.", "Counting from the valence-band top, the study from r²SCAN's energies, in the same gap, has (+3/+2) at 2.61 eV; (+2/+1) at 3.19 eV; (+1/−1) at 3.71 eV; (−1/−2) at 4.66 eV.", "At a charge of +3, it has 3 O at 2.16 to 2.25 Å, and one Si atom has moved 1.1 Å away from it. At a charge of +2, with one unpaired electron and 67% of the atoms' spin on one Bi, it has 12 O at 2.55 to 3.10 Å and 6 Si at 3.08 Å. At a charge of +1, it has 6 O at 2.59 Å and 6 Si at 3.05 Å. At a charge of −1, it has 3 O at 2.29 to 2.71 Å, and 2 O atoms have moved 0.8 to 0.9 Å away from it. At a charge of −2, with one unpaired electron and 64% of the atoms' spin on two Bi, it has 3 O at 2.29 to 2.72 Å, and 2 O atoms have moved 0.8 to 0.9 Å away from it.", "In the study in r²SCAN, the last electron at a charge of −2 is bound hardly more deeply, if at all, than one that traps itself in the perfect crystal, which gains 0.46 eV with its self-interaction avoided. So it may belong or pass to the host, and that charge may not be stable. In such a compound of Bi, HSE06's gap may be too wide as well as too narrow, and the levels' depths err with it.", "The remaining notes are on the crystal's structure and ground state.", "Without spin–orbit coupling, a wide gap in r²SCAN of an oxide of Bi is typically within about 10% of the measured edge of absorption."]}, "run_times": {"this_property": ["Our DFT code, r²SCAN single point (28 atoms, 48 k-points): 11 s on 4 vCPUs (AMD EPYC).", "Our DFT code, r²SCAN single point (28 atoms, 144 k-points): 8 s on 16 vCPUs (AMD EPYC).", "Our DFT code, HSE06 single point (28 atoms, 18 k-points): 41 s on 16 vCPUs (AMD EPYC).", "Our DFT code, r²SCAN single point with band energies (28 atoms, 75 k-points, bands at 4 k-points): 20 s on 4 vCPUs (AMD EPYC).", "Our DFT code, r²SCAN DFPT Γ-point phonons, permittivity and Born charges with their ground state (28 atoms, 48 k-points, further k-points of its own for the field's response): 85 s on 16 vCPUs (Intel Xeon).", "pydefect, finite-size charge corrections, 36 runs: 2 to 3 s each on 4 vCPUs, summing to 80 s.", "Its runs, timed or not, include those on the perfect crystal, and the semilocal search for the defect's structures."]}}